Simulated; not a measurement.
{"series": "NH₃ splitting across the bonds of amorphous Al₃O₃N", "what_changes": "the bond", "about": "These values are gathered from the members' own records, and the series may have further members that aren't given here. A pair of members is compared in the methods that have both. The methods disagree on it if two put it in opposite orders, each by more than any stated margin, and it's otherwise too close to tell if one is within that margin. Signs are counted likewise. A percentage is null where the mean size is within the margin. Agreement between methods doesn't show that they're right.", "quantities": [{"quantity": "the lowest top over the free gas, in eV", "methods_and_checks": ["Plane-wave PAW DFT in VASP 6.6.1, at Γ, in periodic amorphous cells with no surface, which a learned potential quenched or annealed and DFT relaxed. The learned potential PET-MAD searched the bonds, and r²SCAN+rVV10 repeated a few. The other methods are single points at its structures. A molecule H–Y splits across a bond M–X, to give M–Y and X–H. It reacts, with no second one to help it, and energies have no zero-point term. A top is a path's highest saddle, and its barrier counts from the lowest minimum found before it, inside the film. A lowest value is among the few bonds that DFT repeated, and a typical one is a mean over about three near the potential's median. Energies over the free gas include the strain of making room in a cell of fixed volume, which a surface would spare, and which can outweigh the bonds' own energies in a dense film or for a large molecule. At a metal, Y usually ends among several cations, of which M is only one and needn't be the nearest, so a film's different bonds can give much the same products. In a silicate X may have no second Si, so that the reaction there cuts no bridge between two Si. These reactions missed our thin check against measurements: the lowest energies of reaction were about 1.1 eV (530%) too low, the measured ones lay between our lowest and typical ones, and one of three orders was wrong. In small molecules all four functionals put such tops about 0.2 eV (15%) under CCSD(T)'s, so their agreement doesn't bound the error. A typical value is also unsure by about 0.2 eV (11 to 27%), from the choice of bonds. In films with a metal, a harder search moved values by up to 0.4 eV (about half their size), and a large molecule's typical ones by far more."], "members": [{"member": "Al–N", "note": "Of the 5 bonds studied, the molecule splits at another bond first at 1.", "r²SCAN+rVV10": 1.1, "r²SCAN": 1.39, "rev-vdW-DF2": 1.35, "PBE0-D3(BJ)": 0.95}, {"member": "Al–O", "note": "M and X stay bonded. The path's own end is only 0.00 eV under its top, so the way on to the products' lowest form may pass higher.", "r²SCAN+rVV10": 0.99, "r²SCAN": 1.28, "rev-vdW-DF2": 1.3, "PBE0-D3(BJ)": 0.79}], "agreement": {"margin": 0.1, "all methods": {"on_each_member's_sign": {"agree": 2, "disagree": 0}, "on_each_pair's_order": {"agree": 0, "disagree": 0, "too_close_to_tell": 1}}, "r²SCAN against r²SCAN+rVV10": {"on_each_member's_sign": {"agree": 2, "disagree": 0}, "on_each_pair's_order": {"agree": 1, "disagree": 0}, "mean_difference": 0.29, "mean_absolute_difference_as_percent_of_the_mean_size": 27.8, "mean_absolute_difference_in_changes_between_members_as_percent_of_their_mean_size": 0.0}, "rev-vdW-DF2 against r²SCAN+rVV10": {"on_each_member's_sign": {"agree": 2, "disagree": 0}, "on_each_pair's_order": {"agree": 0, "disagree": 0, "too_close_to_tell": 1}, "mean_difference": 0.28, "mean_absolute_difference_as_percent_of_the_mean_size": 26.8, "mean_absolute_difference_in_changes_between_members_as_percent_of_their_mean_size": 54.5}, "PBE0-D3(BJ) against r²SCAN+rVV10": {"on_each_member's_sign": {"agree": 2, "disagree": 0}, "on_each_pair's_order": {"agree": 1, "disagree": 0}, "mean_difference": -0.175, "mean_absolute_difference_as_percent_of_the_mean_size": 16.7, "mean_absolute_difference_in_changes_between_members_as_percent_of_their_mean_size": 45.5}}}, {"quantity": "the barrier at the bond with the lowest top, in eV", "methods_and_checks": ["Plane-wave PAW DFT in VASP 6.6.1, at Γ, in periodic amorphous cells with no surface, which a learned potential quenched or annealed and DFT relaxed. The learned potential PET-MAD searched the bonds, and r²SCAN+rVV10 repeated a few. The other methods are single points at its structures. A molecule H–Y splits across a bond M–X, to give M–Y and X–H. It reacts, with no second one to help it, and energies have no zero-point term. A top is a path's highest saddle, and its barrier counts from the lowest minimum found before it, inside the film. A lowest value is among the few bonds that DFT repeated, and a typical one is a mean over about three near the potential's median. Energies over the free gas include the strain of making room in a cell of fixed volume, which a surface would spare, and which can outweigh the bonds' own energies in a dense film or for a large molecule. At a metal, Y usually ends among several cations, of which M is only one and needn't be the nearest, so a film's different bonds can give much the same products. In a silicate X may have no second Si, so that the reaction there cuts no bridge between two Si. These reactions missed our thin check against measurements: the lowest energies of reaction were about 1.1 eV (530%) too low, the measured ones lay between our lowest and typical ones, and one of three orders was wrong. In small molecules all four functionals put such tops about 0.2 eV (15%) under CCSD(T)'s, so their agreement doesn't bound the error. A typical value is also unsure by about 0.2 eV (11 to 27%), from the choice of bonds. In films with a metal, a harder search moved values by up to 0.4 eV (about half their size), and a large molecule's typical ones by far more."], "members": [{"member": "Al–N", "note": "Of the 5 bonds studied, the molecule splits at another bond first at 1.", "r²SCAN+rVV10": 0.05, "r²SCAN": 0.03, "rev-vdW-DF2": 0.06, "PBE0-D3(BJ)": 0.07}, {"member": "Al–O", "note": "M and X stay bonded. The path's own end is only 0.00 eV under its top, so the way on to the products' lowest form may pass higher.", "r²SCAN+rVV10": 0.59, "r²SCAN": 0.58, "rev-vdW-DF2": 0.63, "PBE0-D3(BJ)": 0.55}], "agreement": {"margin": 0.1, "all methods": {"on_each_member's_sign": {"agree": 1, "disagree": 0, "too_close_to_tell": 1}, "on_each_pair's_order": {"agree": 1, "disagree": 0}}, "r²SCAN against r²SCAN+rVV10": {"on_each_member's_sign": {"agree": 1, "disagree": 0, "too_close_to_tell": 1}, "on_each_pair's_order": {"agree": 1, "disagree": 0}, "mean_difference": -0.015, "mean_absolute_difference_as_percent_of_the_mean_size": 4.7, "mean_absolute_difference_in_changes_between_members_as_percent_of_their_mean_size": 1.9}, "rev-vdW-DF2 against r²SCAN+rVV10": {"on_each_member's_sign": {"agree": 1, "disagree": 0, "too_close_to_tell": 1}, "on_each_pair's_order": {"agree": 1, "disagree": 0}, "mean_difference": 0.025, "mean_absolute_difference_as_percent_of_the_mean_size": 7.8, "mean_absolute_difference_in_changes_between_members_as_percent_of_their_mean_size": 5.6}, "PBE0-D3(BJ) against r²SCAN+rVV10": {"on_each_member's_sign": {"agree": 1, "disagree": 0, "too_close_to_tell": 1}, "on_each_pair's_order": {"agree": 1, "disagree": 0}, "mean_difference": -0.01, "mean_absolute_difference_as_percent_of_the_mean_size": 9.4, "mean_absolute_difference_in_changes_between_members_as_percent_of_their_mean_size": 11.1}}}, {"quantity": "the lowest energy of reaction, in eV", "methods_and_checks": ["Plane-wave PAW DFT in VASP 6.6.1, at Γ, in periodic amorphous cells with no surface, which a learned potential quenched or annealed and DFT relaxed. The learned potential PET-MAD searched the bonds, and r²SCAN+rVV10 repeated a few. The other methods are single points at its structures. A molecule H–Y splits across a bond M–X, to give M–Y and X–H. It reacts, with no second one to help it, and energies have no zero-point term. A top is a path's highest saddle, and its barrier counts from the lowest minimum found before it, inside the film. A lowest value is among the few bonds that DFT repeated, and a typical one is a mean over about three near the potential's median. Energies over the free gas include the strain of making room in a cell of fixed volume, which a surface would spare, and which can outweigh the bonds' own energies in a dense film or for a large molecule. At a metal, Y usually ends among several cations, of which M is only one and needn't be the nearest, so a film's different bonds can give much the same products. In a silicate X may have no second Si, so that the reaction there cuts no bridge between two Si. These reactions missed our thin check against measurements: the lowest energies of reaction were about 1.1 eV (530%) too low, the measured ones lay between our lowest and typical ones, and one of three orders was wrong. In small molecules all four functionals put such tops about 0.2 eV (15%) under CCSD(T)'s, so their agreement doesn't bound the error. A typical value is also unsure by about 0.2 eV (11 to 27%), from the choice of bonds. In films with a metal, a harder search moved values by up to 0.4 eV (about half their size), and a large molecule's typical ones by far more."], "members": [{"member": "Al–N", "note": "M and X stay bonded.", "r²SCAN+rVV10": -1.05, "r²SCAN": -0.71, "rev-vdW-DF2": -0.9, "PBE0-D3(BJ)": -1.08}, {"member": "Al–O", "note": "M and X stay bonded.", "r²SCAN+rVV10": 0.06, "r²SCAN": 0.36, "rev-vdW-DF2": 0.4, "PBE0-D3(BJ)": -0.13}], "agreement": {"margin": 0.1, "all methods": {"on_each_member's_sign": {"agree": 1, "disagree": 1}, "on_each_pair's_order": {"agree": 1, "disagree": 0}}, "r²SCAN against r²SCAN+rVV10": {"on_each_member's_sign": {"agree": 1, "disagree": 0, "too_close_to_tell": 1}, "on_each_pair's_order": {"agree": 1, "disagree": 0}, "mean_difference": 0.32, "mean_absolute_difference_as_percent_of_the_mean_size": 57.7, "mean_absolute_difference_in_changes_between_members_as_percent_of_their_mean_size": 3.6}, "rev-vdW-DF2 against r²SCAN+rVV10": {"on_each_member's_sign": {"agree": 1, "disagree": 0, "too_close_to_tell": 1}, "on_each_pair's_order": {"agree": 1, "disagree": 0}, "mean_difference": 0.245, "mean_absolute_difference_as_percent_of_the_mean_size": 44.1, "mean_absolute_difference_in_changes_between_members_as_percent_of_their_mean_size": 17.1}, "PBE0-D3(BJ) against r²SCAN+rVV10": {"on_each_member's_sign": {"agree": 1, "disagree": 0, "too_close_to_tell": 1}, "on_each_pair's_order": {"agree": 1, "disagree": 0}, "mean_difference": -0.11, "mean_absolute_difference_as_percent_of_the_mean_size": 19.8, "mean_absolute_difference_in_changes_between_members_as_percent_of_their_mean_size": 14.4}}}, {"quantity": "a typical top over the free gas, in eV", "methods_and_checks": ["Plane-wave PAW DFT in VASP 6.6.1, at Γ, in periodic amorphous cells with no surface, which a learned potential quenched or annealed and DFT relaxed. The learned potential PET-MAD searched the bonds, and r²SCAN+rVV10 repeated a few. The other methods are single points at its structures. A molecule H–Y splits across a bond M–X, to give M–Y and X–H. It reacts, with no second one to help it, and energies have no zero-point term. A top is a path's highest saddle, and its barrier counts from the lowest minimum found before it, inside the film. A lowest value is among the few bonds that DFT repeated, and a typical one is a mean over about three near the potential's median. Energies over the free gas include the strain of making room in a cell of fixed volume, which a surface would spare, and which can outweigh the bonds' own energies in a dense film or for a large molecule. At a metal, Y usually ends among several cations, of which M is only one and needn't be the nearest, so a film's different bonds can give much the same products. In a silicate X may have no second Si, so that the reaction there cuts no bridge between two Si. These reactions missed our thin check against measurements: the lowest energies of reaction were about 1.1 eV (530%) too low, the measured ones lay between our lowest and typical ones, and one of three orders was wrong. In small molecules all four functionals put such tops about 0.2 eV (15%) under CCSD(T)'s, so their agreement doesn't bound the error. A typical value is also unsure by about 0.2 eV (11 to 27%), from the choice of bonds. In films with a metal, a harder search moved values by up to 0.4 eV (about half their size), and a large molecule's typical ones by far more."], "members": [{"member": "Al–N", "note": "It's over 2 bonds. Of the 3 typical bonds studied, the molecule splits at another bond first at 1. M and X stay bonded at 1 of them. A doubt at one of them: With the gas taken from the path's start, the film relaxes to a form 0.17 eV over its first, so energies over the bare film may be too high by as much, and the barrier off by as much.", "r²SCAN+rVV10": 3.39, "r²SCAN": 3.68, "rev-vdW-DF2": 3.65, "PBE0-D3(BJ)": 3.21}, {"member": "Al–O", "note": "It's over 3 bonds. M and X stay bonded at 1 of them. A doubt at one of them: With the gas taken from the path's start, the film relaxes to a form 2.83 eV over its first, so energies over the bare film may be too high by as much, and the barrier off by as much. A doubt at one of them: The path's stretches weren't all joined by saddles' own descents, so it may have a further hump.", "r²SCAN+rVV10": 3.19, "r²SCAN": 3.49, "rev-vdW-DF2": 3.39, "PBE0-D3(BJ)": 2.96}], "agreement": {"margin": 0.1, "all methods": {"on_each_member's_sign": {"agree": 2, "disagree": 0}, "on_each_pair's_order": {"agree": 1, "disagree": 0}}, "r²SCAN against r²SCAN+rVV10": {"on_each_member's_sign": {"agree": 2, "disagree": 0}, "on_each_pair's_order": {"agree": 1, "disagree": 0}, "mean_difference": 0.295, "mean_absolute_difference_as_percent_of_the_mean_size": 9.0, "mean_absolute_difference_in_changes_between_members_as_percent_of_their_mean_size": 5.0}, "rev-vdW-DF2 against r²SCAN+rVV10": {"on_each_member's_sign": {"agree": 2, "disagree": 0}, "on_each_pair's_order": {"agree": 1, "disagree": 0}, "mean_difference": 0.23, "mean_absolute_difference_as_percent_of_the_mean_size": 7.0, "mean_absolute_difference_in_changes_between_members_as_percent_of_their_mean_size": 30.0}, "PBE0-D3(BJ) against r²SCAN+rVV10": {"on_each_member's_sign": {"agree": 2, "disagree": 0}, "on_each_pair's_order": {"agree": 1, "disagree": 0}, "mean_difference": -0.205, "mean_absolute_difference_as_percent_of_the_mean_size": 6.2, "mean_absolute_difference_in_changes_between_members_as_percent_of_their_mean_size": 25.0}}}, {"quantity": "a typical energy of reaction, in eV", "methods_and_checks": ["Plane-wave PAW DFT in VASP 6.6.1, at Γ, in periodic amorphous cells with no surface, which a learned potential quenched or annealed and DFT relaxed. The learned potential PET-MAD searched the bonds, and r²SCAN+rVV10 repeated a few. The other methods are single points at its structures. A molecule H–Y splits across a bond M–X, to give M–Y and X–H. It reacts, with no second one to help it, and energies have no zero-point term. A top is a path's highest saddle, and its barrier counts from the lowest minimum found before it, inside the film. A lowest value is among the few bonds that DFT repeated, and a typical one is a mean over about three near the potential's median. Energies over the free gas include the strain of making room in a cell of fixed volume, which a surface would spare, and which can outweigh the bonds' own energies in a dense film or for a large molecule. At a metal, Y usually ends among several cations, of which M is only one and needn't be the nearest, so a film's different bonds can give much the same products. In a silicate X may have no second Si, so that the reaction there cuts no bridge between two Si. These reactions missed our thin check against measurements: the lowest energies of reaction were about 1.1 eV (530%) too low, the measured ones lay between our lowest and typical ones, and one of three orders was wrong. In small molecules all four functionals put such tops about 0.2 eV (15%) under CCSD(T)'s, so their agreement doesn't bound the error. A typical value is also unsure by about 0.2 eV (11 to 27%), from the choice of bonds. In films with a metal, a harder search moved values by up to 0.4 eV (about half their size), and a large molecule's typical ones by far more."], "members": [{"member": "Al–N", "note": "It's over 3 bonds. M and X stay bonded at 1 of them. A doubt at one of them: With the gas taken from the path's start, the film relaxes to a form 0.17 eV over its first, so energies over the bare film may be too high by as much, and the barrier off by as much.", "r²SCAN+rVV10": 1.8, "r²SCAN": 2.09, "rev-vdW-DF2": 2.07, "PBE0-D3(BJ)": 1.6}, {"member": "Al–O", "note": "It's over 3 bonds. M and X stay bonded at 1 of them. A doubt at one of them: With the gas taken from the path's start, the film relaxes to a form 2.83 eV over its first, so energies over the bare film may be too high by as much, and the barrier off by as much.", "r²SCAN+rVV10": 2.31, "r²SCAN": 2.62, "rev-vdW-DF2": 2.49, "PBE0-D3(BJ)": 2.1}], "agreement": {"margin": 0.1, "all methods": {"on_each_member's_sign": {"agree": 2, "disagree": 0}, "on_each_pair's_order": {"agree": 1, "disagree": 0}}, "r²SCAN against r²SCAN+rVV10": {"on_each_member's_sign": {"agree": 2, "disagree": 0}, "on_each_pair's_order": {"agree": 1, "disagree": 0}, "mean_difference": 0.3, "mean_absolute_difference_as_percent_of_the_mean_size": 14.6, "mean_absolute_difference_in_changes_between_members_as_percent_of_their_mean_size": 3.9}, "rev-vdW-DF2 against r²SCAN+rVV10": {"on_each_member's_sign": {"agree": 2, "disagree": 0}, "on_each_pair's_order": {"agree": 1, "disagree": 0}, "mean_difference": 0.225, "mean_absolute_difference_as_percent_of_the_mean_size": 10.9, "mean_absolute_difference_in_changes_between_members_as_percent_of_their_mean_size": 17.6}, "PBE0-D3(BJ) against r²SCAN+rVV10": {"on_each_member's_sign": {"agree": 2, "disagree": 0}, "on_each_pair's_order": {"agree": 1, "disagree": 0}, "mean_difference": -0.205, "mean_absolute_difference_as_percent_of_the_mean_size": 10.0, "mean_absolute_difference_in_changes_between_members_as_percent_of_their_mean_size": 2.0}}}]}